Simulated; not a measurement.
{"formula": "Ba2SrSi6O12N2", "space_group": "P-3", "property": "band gap under pressure", "method": {"name": "r²SCAN, from cells of slightly less and more volume with the shape and atoms relaxed, at 0 K", "program": "dft", "known_error": "In our tests of r²SCAN on nine mostly stiff crystals without moments, the gap's dE/d ln V was on average 1.0 eV from the measured one and its dE/dP 7 meV per GPa, though a soft crystal's error per GPa can be many times that."}, "notes": ["The remaining notes are on the crystal's structure and ground state.", "The gap in r²SCAN is typically 20 to 30% too narrow, by our tests."], "structure": {"cell": {"a": 7.452, "c": 6.468}, "sites": [["Ba", "2d", "1/3", "2/3", 0.1065], ["Sr", "1a", 0, 0, 0], ["Si", "6g", 0.172, 0.4029, 0.6171], ["O", "6g", 0.0203, 0.324, 0.412], ["O", "6g", 0.0579, 0.3436, 0.8343], ["N", "2d", "1/3", "2/3", 0.5844]], "relaxed_in": "r²SCAN", "starting_structure": "a calculated one from the Open Quantum Materials Database"}, "values": {"gap_slope_with_pressure_meV_per_GPa": 35.4, "gap_slope_with_log_volume_eV": -2.79, "least_direct_gap_slope_with_log_volume_eV": -3.82, "hydrostatic_bulk_modulus_GPa": 78.8}, "ground_state": {"method": "r²SCAN", "program": "dft", "energy_above_hull_meV_per_atom": 0, "band_gap_eV": 5.31, "magnetic_order": "none"}, "notes_on_the_results": {"notes": ["With 2% less and more volume (steps of 0.02 in ln V), and the shape and atoms relaxed, the pressure changes by +1.65 and −1.50 GPa, which is a bulk modulus of 78.8 GPa. Each 1% of volume changes a by 0.25% and c by 0.51%.", "The r²SCAN gap changes by +53 meV when squeezed and by −59 meV when stretched, so dE/d ln V is −2.79 eV and dE/dP is 35.4 meV per GPa.", "The least direct gap changes by +73 meV when squeezed and by −79 meV when stretched, so its dE/d ln V is −3.82 eV and its dE/dP is 48.4 meV per GPa."]}, "run_times": {"this_property": ["r²SCAN relaxation in a fixed cell, 5 runs (23 atoms, 150 k-points): from 13 s (2 steps) to 21 s (5 steps) on 16 vCPUs (AMD EPYC), summing to 84 s.", "r²SCAN single point with band energies, 3 runs (23 atoms, 36 k-points, bands at 26 k-points): 7 to 9 s each on 16 vCPUs (AMD EPYC), summing to 25 s.", "Together these used 29 vCPU-minutes."]}}